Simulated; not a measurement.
{"material": "amorphous SiO₂/largely crystalline HfO₂ with an oxide layer of 50% Bi and 50% Sn, at 3.6×10¹⁴ cations/cm²", "family": "thinner and thicker dipole layers between amorphous silica and largely crystalline hafnia", "design": {"dopant": "Bi", "codopant": "Sn", "share": 50, "cations": 4}, "added_cations_1e14_per_cm2": {"Bi": 1.81, "Sn": 1.81}, "method": "Learned potentials made this structure. NEP89 quenched the two films, and PET-MAD relaxed them, and then, with every mass set to 25 u, melted the middle of the stack at 5000 K, held it at 3200 K for 4.5 ps, cooled it to 1400 K in 9 ps and then to 100 K, and relaxed it. r²SCAN at 500 eV (PAW, Γ point, dipole correction) then relaxed it for up to 12 steps, towards 0.12 eV/Å. Atoms tagged 0 stayed where the potentials put them, and those tagged 2 moved as one body. The undoped stacks' and crystalline oxides' values were calculated beforehand in the DFT code, with the same PAW files. A threshold shift is the vacuum step of a blank, which is the same stack with a layer of HfO₂, less this stack's. The blank's layer has as many cations as this one. What HSE06 adds to the blank is taken from a blank with eight. No cell was tested for whether bonds still join the silica to the hafnia.", "check_against_measurements": "At this dose the method failed its check. With La, Al and Y, mean shifts from the blank were 0.165 V off, where predicting no shift gives 0.166, though the three came out in the measured order. From the stack with no layer, which wasn't the check's zero, they were 0.05 V off. The measured values were interpolated or scaled from other doses, and the other elements and quantities are unchecked at this one. No measured shift was compared for Bi. No measured shift was compared for Sn.", "limits": "There is no silicon channel, gate metal or fixed charge, and the layer was put at the interface by hand. The potentials have no explicit long-range electrostatics. PET-MAD's energies favour large dipoles more than r²SCAN's do, so it probably exaggerates differences between layers. The slab's free faces can set its gap. The melt's height is fixed by an assumed volume for each oxide, which the added thickness mostly repeats.", "note": "This is one small glass. Its step scatters from glass to glass by 0.6 to 1.2 V, depending on the layer, so only the mean of many is a prediction. A state's shares are as the DFT code divides it among the atoms, and another division would give other shares.", "zero_of_the_shifts": "The blank only adds HfO₂ to HfO₂, which should shift nothing, yet its vacuum step lies 0.21 ± 0.05 V from that of the stack with no layer, for an unknown cause. So the zero of these shifts is unsure by about that much, and those from the blank were mostly more negative than the measured ones. This layer's mean shift is negative from the blank and positive from the stack with no layer, so the calculation doesn't show which way it moves a threshold.", "threshold_shift_of_all_cells_V": {"mean": -0.192, "standard_error": 0.061, "cells": 123, "mean_from_the_stack_with_no_layer": 0.01}, "r2SCAN": {"vacuum_step_hafnia_less_silica_eV": -0.72, "slab_gap_eV": 3.79, "highest_filled_state_shares": {"O": 0.95, "Si": 0.0, "Hf": 0.04, "Sn": 0.0, "Bi": 0.0}, "lowest_empty_state_shares": {"O": 0.56, "Si": 0.03, "Hf": 0.17, "Sn": 0.22, "Bi": 0.02}, "threshold_shift_V": -0.655, "largest_force_left_eV_per_angstrom": 0.101, "dopants": {"Bi": {"effective_coordination_number": 3.02, "oxygen_bond_angstrom": 2.122, "share_of_its_oxygens_on_Si": 0.71, "share_of_its_oxygens_on_Hf": 0.43}, "Sn": {"effective_coordination_number": 4.5, "oxygen_bond_angstrom": 1.994, "share_of_its_oxygens_on_Si": 0.22, "share_of_its_oxygens_on_Hf": 0.67}}, "Si_O_Si_bridges": 40, "oxygens_on_one_Si": 16, "O_O_bonds": 0}, "structure_from_the_learned_potentials": {"cell_angstrom": [10.5, 10.5, 28.0], "elements": "O O O O Si O O Si O O O Si O O Si O O Si O O O O O O O O O O Si O Si O Si O O Si O Si O O O O Si O Si O O Si O O Si Si Si O O Si O O O O O Si Si O Si Si O Si Si Si O O O O O O O O O O Hf Hf Hf Hf Hf O Hf O O Hf Hf O O O O O O O O Hf O O O Hf Hf O Hf O O Hf Hf O Hf O O Hf O O O O O O Hf O O Hf Hf Hf O O Hf Hf Hf O Hf O O O O O O O O O O O Sn Sn Bi Bi O O O O O", "tags": "01000010101100001000110010110110011101110110101010101000111111100011011021212121222121112212122222112212122111122221211112211211211122221111122111111111111", "positions_angstrom": [[1.927, 1.31, 7.678], [6.387, 4.784, 10.43], [3.949, 4.829, 5.907], [0.362, 1.265, 5.558], [1.901, 1.433, 6.046], [4.692, 8.739, 5.423], [6.008, 1.308, 11.622], [2.369, 4.428, 6.037], [3.4, 1.076, 10.724], [0.579, 6.617, 7.481], [10.214, 9.412, 11.982], [6.877, 5.415, 13.863], [9.398, 4.539, 7.258], [5.057, 4.369, 8.108], [8.849, 8.543, 6.103], [2.846, 0.21, 5.531], [2.705, 3.201, 12.195], [0.757, 1.27, 8.795], [10.086, 7.746, 5.382], [2.122, 8.178, 5.902], [8.976, 1.105, 11.447], [8.834, 5.294, 11.136], [7.41, 8.107, 5.47], [7.438, 3.297, 8.484], [5.138, 2.661, 9.755], [5.612, 6.641, 6.717], [4.554, 8.227, 9.841], [3.706, 6.846, 11.982], [5.364, 5.053, 6.677], [0.753, 5.896, 11.981], [1.974, 8.907, 15.989], [6.166, 9.104, 7.541], [8.04, 3.655, 7.006], [10.413, 4.444, 16.177], [0.273, 4.949, 9.564], [8.7, 8.049, 9.297], [9.86, 1.13, 7.99], [2.185, 2.021, 11.272], [2.28, 8.883, 11.285], [1.176, 2.341, 9.997], [2.357, 2.89, 5.484], [8.433, 9.468, 10.018], [7.366, 5.958, 10.962], [6.804, 4.389, 6.196], [9.334, 3.775, 15.182], [1.598, 4.3, 7.493], [1.356, 0.832, 12.185], [5.981, 8.136, 6.234], [8.37, 4.725, 14.198], [1.528, 5.65, 5.282], [4.963, 1.224, 10.378], [9.491, 1.085, 6.403], [6.062, 3.802, 9.195], [8.904, 10.156, 5.951], [3.611, 9.394, 7.729], [0.962, 7.053, 5.964], [6.42, 6.375, 15.056], [10.003, 7.372, 10.01], [7.444, 7.088, 9.793], [0.819, 10.38, 9.698], [4.66, 9.317, 12.304], [8.722, 10.004, 11.534], [3.843, 8.306, 11.33], [8.875, 8.168, 7.677], [4.966, 9.235, 8.62], [0.256, 5.11, 7.996], [6.952, 6.318, 12.484], [10.289, 5.932, 10.748], [3.306, 9.262, 6.13], [1.069, 9.928, 11.229], [5.404, 0.104, 9.347], [8.444, 2.309, 6.183], [2.547, 6.552, 22.655], [2.677, 8.116, 18.981], [2.542, 1.303, 22.658], [4.718, 5.283, 17.355], [6.044, 8.992, 22.714], [9.503, 4.658, 19.122], [4.292, 1.342, 20.704], [5.913, 0.085, 15.339], [9.545, 5.181, 21.184], [4.295, 2.596, 22.288], [0.796, 7.844, 22.286], [6.417, 6.578, 17.016], [7.793, 7.845, 22.286], [8.222, 2.977, 16.154], [0.652, 4.335, 18.076], [7.728, 0.967, 17.654], [7.794, 1.345, 20.703], [0.795, 2.594, 22.287], [1.052, 1.118, 17.948], [2.545, 8.993, 22.718], [9.461, 0.138, 15.238], [0.796, 4.066, 20.898], [0.791, 1.344, 20.702], [2.545, 3.744, 22.716], [9.543, 6.549, 22.656], [7.792, 6.595, 20.701], [6.049, 3.241, 18.797], [0.71, 8.167, 18.901], [6.043, 6.552, 22.656], [9.545, 3.74, 22.709], [5.879, 4.156, 13.51], [2.547, 10.431, 21.189], [4.026, 0.985, 15.795], [6.044, 1.303, 22.658], [6.044, 5.181, 21.185], [10.066, 2.406, 18.12], [0.848, 6.466, 17.962], [3.19, 6.575, 17.744], [4.145, 9.664, 18.478], [7.794, 9.318, 20.898], [6.045, 10.432, 21.188], [9.545, 8.989, 22.709], [6.045, 3.743, 22.713], [7.789, 1.039, 15.671], [4.292, 6.593, 20.699], [10.018, 2.644, 14.201], [6.005, 9.969, 19.148], [2.382, 0.068, 19.095], [4.246, 1.462, 13.792], [4.294, 4.066, 20.898], [4.294, 7.843, 22.286], [7.256, 1.622, 13.813], [1.712, 1.272, 15.888], [7.795, 2.596, 22.286], [5.892, 0.04, 13.23], [8.0, 3.357, 18.341], [4.295, 9.316, 20.899], [2.653, 4.947, 18.897], [0.547, 0.8, 14.345], [4.232, 3.363, 18.014], [9.546, 10.431, 21.186], [0.798, 9.317, 20.899], [2.545, 5.181, 21.186], [7.794, 4.068, 20.897], [4.44, 1.171, 17.722], [2.431, 7.357, 16.009], [2.145, 2.744, 18.074], [4.206, 3.009, 15.942], [7.501, 5.098, 17.593], [9.545, 1.299, 22.659], [0.794, 6.592, 20.701], [7.713, 8.073, 17.431], [2.919, 4.998, 14.346], [1.522, 9.47, 14.547], [4.001, 3.493, 13.818], [7.825, 9.671, 18.498], [2.124, 6.655, 13.404], [7.844, 2.676, 12.158], [7.575, 9.625, 12.594], [3.356, 9.677, 16.492], [0.889, 9.304, 17.163], [4.865, 7.827, 17.744], [9.72, 9.79, 19.082]]}, "structure_after_r2SCAN": {"cell_angstrom": [10.5, 10.5, 28.0], "elements": "O O O O Si O O Si O O O Si O O Si O O Si O O O O O O O O O O Si O Si O Si O O Si O Si O O O O Si O Si O O Si O O Si Si Si O O Si O O O O O Si Si O Si Si O Si Si Si O O O O O O O O O O Hf Hf Hf Hf Hf O Hf O O Hf Hf O O O O O O O O Hf O O O Hf Hf O Hf O O Hf Hf O Hf O O Hf O O O O O O Hf O O Hf Hf Hf O O Hf Hf Hf O Hf O O O O O O O O O O O Sn Sn Bi Bi O O O O O", "tags": "01000010101100001000110010110110011101110110101010101000111111100011011021212121222121112212122222112212122111122221211112211211211122221111122111111111111", "positions_angstrom": [[1.927, 1.31, 7.678], [6.35, 4.76, 10.416], [3.949, 4.829, 5.907], [0.362, 1.265, 5.558], [1.901, 1.433, 6.046], [4.692, 8.739, 5.423], [5.976, 1.271, 11.582], [2.369, 4.428, 6.037], [3.373, 1.058, 10.684], [0.579, 6.617, 7.481], [10.194, 9.358, 11.952], [6.706, 5.398, 13.778], [9.398, 4.539, 7.258], [5.057, 4.369, 8.108], [8.849, 8.543, 6.103], [2.846, 0.21, 5.531], [2.619, 3.169, 12.176], [0.757, 1.27, 8.795], [10.086, 7.746, 5.382], [2.122, 8.178, 5.902], [9.01, 1.05, 11.522], [8.776, 5.285, 11.122], [7.41, 8.107, 5.47], [7.438, 3.297, 8.484], [5.099, 2.636, 9.697], [5.612, 6.641, 6.717], [4.557, 8.182, 9.789], [3.685, 6.751, 11.86], [5.364, 5.053, 6.677], [0.68, 5.82, 11.986], [1.746, 8.785, 15.823], [6.166, 9.104, 7.541], [8.04, 3.655, 7.006], [10.273, 4.265, 16.033], [0.24, 4.928, 9.559], [8.676, 8.035, 9.289], [9.86, 1.13, 7.99], [2.155, 1.976, 11.247], [2.241, 8.802, 11.201], [1.145, 2.332, 9.989], [2.357, 2.89, 5.484], [8.412, 9.459, 9.999], [7.311, 5.946, 10.928], [6.804, 4.389, 6.196], [9.121, 3.692, 15.08], [1.598, 4.3, 7.493], [1.342, 0.762, 12.128], [5.981, 8.136, 6.234], [8.189, 4.717, 14.166], [1.528, 5.65, 5.282], [4.941, 1.218, 10.353], [9.491, 1.085, 6.403], [6.049, 3.776, 9.189], [8.904, 10.156, 5.951], [3.611, 9.394, 7.729], [0.962, 7.053, 5.964], [6.192, 6.342, 14.956], [9.97, 7.347, 10.007], [7.415, 7.074, 9.755], [0.806, 10.356, 9.659], [4.583, 9.245, 12.242], [8.694, 9.964, 11.525], [3.807, 8.227, 11.252], [8.875, 8.168, 7.677], [4.966, 9.235, 8.62], [0.256, 5.11, 7.996], [6.86, 6.324, 12.43], [10.235, 5.901, 10.741], [3.306, 9.262, 6.13], [1.046, 9.866, 11.176], [5.399, 0.092, 9.338], [8.444, 2.309, 6.183], [2.297, 6.332, 22.459], [2.431, 7.932, 18.796], [2.293, 1.083, 22.462], [4.494, 5.127, 17.249], [5.795, 8.773, 22.517], [9.268, 4.525, 18.938], [4.042, 1.123, 20.507], [5.75, -0.028, 15.242], [9.296, 4.961, 20.987], [4.045, 2.376, 22.092], [0.546, 7.625, 22.089], [6.18, 6.445, 16.908], [7.544, 7.626, 22.089], [8.043, 2.864, 16.043], [0.442, 4.144, 17.956], [7.498, 0.872, 17.573], [7.544, 1.125, 20.507], [0.545, 2.375, 22.09], [0.795, 0.942, 17.812], [2.296, 8.773, 22.521], [9.293, 0.071, 15.151], [0.547, 3.847, 20.701], [0.541, 1.124, 20.505], [2.296, 3.524, 22.519], [9.294, 6.33, 22.459], [7.542, 6.375, 20.504], [5.812, 3.112, 18.687], [0.475, 7.986, 18.71], [5.793, 6.332, 22.459], [9.295, 3.521, 22.512], [5.746, 4.129, 13.41], [2.298, 10.211, 20.992], [3.838, 0.861, 15.649], [5.795, 1.083, 22.462], [5.795, 4.962, 20.988], [9.832, 2.253, 17.99], [0.654, 6.289, 17.769], [2.942, 6.399, 17.559], [3.899, 9.492, 18.292], [7.545, 9.098, 20.701], [5.795, 10.212, 20.992], [9.296, 8.77, 22.513], [5.796, 3.523, 22.516], [7.601, 0.921, 15.595], [4.043, 6.373, 20.502], [9.714, 2.599, 13.97], [5.754, 9.792, 18.954], [2.125, -0.137, 18.908], [4.14, 1.4, 13.685], [4.045, 3.846, 20.702], [4.045, 7.624, 22.089], [7.1, 1.588, 13.782], [1.48, 1.156, 15.714], [7.546, 2.376, 22.09], [5.809, -0.01, 13.131], [7.765, 3.222, 18.222], [4.045, 9.096, 20.703], [2.42, 4.756, 18.737], [0.36, 0.662, 14.186], [3.996, 3.208, 17.922], [9.297, 10.211, 20.99], [0.549, 9.098, 20.703], [2.296, 4.961, 20.989], [7.545, 3.848, 20.7], [4.208, 1.024, 17.574], [2.207, 7.24, 15.839], [1.906, 2.546, 17.941], [3.991, 2.888, 15.838], [7.248, 4.945, 17.445], [9.295, 1.079, 22.462], [0.544, 6.372, 20.505], [7.491, 7.935, 17.306], [2.864, 4.968, 14.295], [1.299, 9.357, 14.381], [3.906, 3.435, 13.772], [7.587, 9.544, 18.346], [2.116, 6.615, 13.302], [7.947, 2.668, 12.249], [7.528, 9.581, 12.559], [3.125, 9.554, 16.306], [0.657, 9.151, 16.989], [4.599, 7.673, 17.562], [9.492, 9.647, 18.881]]}, "run_times": ["melt and quench of 2 cells with the learned potential PET-MAD, 64 runs (155 atoms): 1,879 to 5,284 s each on 4 vCPUs (AMD EPYC, Intel Xeon).", "r²SCAN relaxation, 128 runs (155 atoms): 81 to 1,087 s each on 16 vCPUs (AMD EPYC, Intel Xeon).", "HSE06 single point, 4 runs (155 atoms): 502 to 830 s each on 16 vCPUs (AMD EPYC, Intel Xeon)."]}